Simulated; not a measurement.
{"formula": "BiSe2", "space_group": "C2/m", "property": "effective masses", "method": {"name": "r²SCAN+rVV10 without spin–orbit coupling or phonons, as the bare bands' conductivity masses, averaged over each edge's carriers at 300 K", "program": "The DFT code and BoltzTraP2 26.3.1"}, "notes": ["A carrier's mass is the harmonic mean over directions.", "The distance to the next band is the least at one k-point, among the states within 0.1 eV of the edge.", "Spin–orbit coupling on its heavy atoms can change the masses markedly.", "Coordinates of k are in the reciprocal axes of the conventional cell.", "The remaining notes are on the crystal's structure and ground state.", "A crystal with this formula and space group has been made, but this one began from another, predicted structure, and needn't have the same arrangement of atoms.", "The ground state's two gaps alone don't show whether spin–orbit coupling has inverted the bands.", "Without spin–orbit coupling, the gap in r²SCAN+rVV10 of a compound of Pb, Bi or Po can be far wider than the real one, as it is in PbTe and Bi₂Te₃.", "With spin–orbit coupling a gap in r²SCAN+rVV10 is usually too narrow, unless the bands are inverted, so it needn't be nearer the real one than the gap without."], "caution": "Some of these results are doubtful; see the notes after them.", "values": {"electron_mass_mₑ": 0.19, "electron_masses_by_direction_mₑ": {"at 2° from a": 0.11, "along b": 0.28, "at 2° from the normal to the ab plane": 0.37}, "electron_mass_within_layers_mₑ": 0.31, "electron_density_of_states_mass_mₑ": 0.35, "effective_density_of_conduction_states_at_300_K_per_cm3": 5.3e+18, "conduction_bottom_at": "near k = (1, 0.37, −0.5)", "distance_to_the_next_conduction_band_eV": 1.45, "hole_mass_mₑ": 0.41, "hole_masses_by_direction_mₑ": {"along b": 0.28, "at 16° from the normal to the ab plane": 0.32, "at 16° from a": 1.9}, "hole_mass_within_layers_mₑ": 0.3, "hole_density_of_states_mass_mₑ": 1.4, "effective_density_of_valence_states_at_300_K_per_cm3": 4.1e+19, "valence_top_at": "near k = (1, 0.37, −0.5)", "distance_to_the_next_valence_band_eV": 0.42}, "structure": {"cell": {"a": 10.944, "b": 4.174, "c": 9.276, "beta": 127.7}, "sites": [["Bi", "4i", 0.0419, 0, 0.3251], ["Se", "4i", 0.3126, 0, 0.3795], ["Se", "4i", 0.4181, 0, 0.0426]], "relaxed_in": "r²SCAN+rVV10", "starting_structure": "a calculated one from the Alexandria database"}, "ground_state": {"method": "r²SCAN+rVV10", "program": "dft", "energy_above_hull_meV_per_atom": 41, "magnetic_order": "none"}, "notes_on_the_results": {"notes": ["HSE06 puts a band edge in another valley, so the masses may differ from these.", "Spin–orbit coupling may invert these bands, which would make these masses false.", "The remaining notes are on the crystal's structure and ground state.", "Another structure of this formula, one from the Materials Project in space group C2/m too but with its atoms arranged differently, lies 26 meV per atom below the crystal."], "on_the_method": {"known_error": "Spin–orbit coupling takes much of this crystal's gap, so these masses can be far off, which our tests don't cover."}}, "run_times": {"this_property": ["r²SCAN+rVV10 single point with band energies, 2 runs (6 atoms, 160 k-points): 11 s (bands at 2 k-points) and 16 s (bands at 94 k-points) on 4 vCPUs (AMD EPYC).", "r²SCAN+rVV10 single point with band energies, 4 runs (6 atoms, 160 k-points): from 10 s (bands at 277 k-points) to 11 s (bands at 320 k-points) on 16 vCPUs (AMD EPYC), summing to 41 s.", "BoltzTraP2, band interpolation and Boltzmann transport (6 atoms, 4 bands, 585 irreducible k-points): 6 s on 4 vCPUs (Intel Xeon).", "Together these used 13 vCPU-minutes."]}}